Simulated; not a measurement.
{"formula": "ErCuSn", "space_group": "P6_3/mmc", "property": "surface energy and work function", "of": {"face": "(2 0 -2 1)", "termination": "half a plane of Er, with Sn at 0.16 Å beneath it as cut"}, "method": {"name": "r²SCAN on a slab", "program": "our DFT code", "known_error": "In our r²SCAN tests, work functions were 0.2 eV too low on average and up to 0.7 (37 faces of 16 crystals), and five elements' mean surface energies within 21% of measurement; compounds' are untested."}, "notes": ["The surface stress is rough: in our test on one face of a metal, it went from 0.8 to 1.9 N/m with the mesh and the thickness.", "The cut leaves half of one plane on each side, and a face that ends in a whole plane can have very different values.", "The cut breaks 16.2 Er–Cu (3.16 Å), 13.3 Er–Sn (3.16 Å), 8.8 Cu–Sn (2.57 Å) and 1.5 Er–Er (3.68 Å) bonds per nm², for the two new faces together.", "The slab is bare and stoichiometric. A learned potential (PET-OMat) chose its cut and starting positions, from which r²SCAN relaxed it, with its middle held. A reconstruction may have been missed, and no other thickness was tried.", "The values leave out spin–orbit coupling.", "The remaining notes are on the crystal's structure and ground state.", "A real form can lie above another if it is made at high pressure or temperature. DFT can also misrank two forms, as r²SCAN puts rutile above anatase, and hcp Co above bcc.", "Er is calculated as trivalent, with its 4f electrons held in the core, so their moment and levels are left out. Its PAW file is pslibrary's, regenerated with an added f projector that was set by agreement with VASP.", "The ground state's values with spin–orbit coupling are our DFT code's without it, plus the changes that VASP finds in r²SCAN, since our DFT code can't add it with our PAW files that hold 4f electrons in the core."], "caution": "Some of these results are doubtful; see the notes after them.", "values": {"surface_energy_J_per_m2": 1.39, "work_function_eV": 3.93, "tensile_surface_stress_averaged_over_directions_N_per_m": 0.9, "outer_atoms_move_out_from_slab_middle_A": {"Er": -0.46}}, "structure": {"cell": {"a": 4.456, "c": 7.363}, "sites": [["Er", "2a", 0, 0, 0], ["Cu", "2c", "1/3", "2/3", 0.25], ["Sn", "2d", "1/3", "2/3", 0.75]], "relaxed_in": "r²SCAN", "starting_structure": "a calculated one from the Materials Project", "slab": {"atoms": 72, "thickness_A": 11.2, "surface_cell": {"a": 8.91, "b": 15.39, "gamma": 81.7}}}, "ground_state": {"method": "r²SCAN", "program": "our DFT code", "energy_above_hull_meV_per_atom": 80, "magnetic_order_without_4f_moments": "none"}, "notes_on_the_results": {"notes": ["Relaxing forms new Cu–Sn bonds of 2.62 Å in place of severed ones.", "Relaxed in a learned potential, the crystal itself gains a little by distorting, which may have lowered this surface energy by up to 0.14 J/m².", "Another cut of this face gives 1.43 J/m², as the mean of its two sides.", "The remaining notes are on the crystal's structure and ground state.", "The crystal lies 80 meV per atom above another structure of this formula, one built by analogy with a form of ErAuSn, in space group F-43m."]}, "run_times": {"this_property": ["The learned potential PET-OMat, first guess at the structure, which DFT may not use (6 atoms): 7 s on 4 vCPUs (AMD EPYC).", "The learned potential PET-OMat, screening and relaxations of candidate slabs, 4 runs (at most 112 atoms): from 71 s (1 face) to 5.8 min (13 faces) on 16 vCPUs (AMD EPYC), summing to 11 min.", "Our DFT code, r²SCAN relaxation in a fixed cell, 7 runs (cell with vacuum): from 69 s (42 atoms, 20 k-points, 6 steps) to 4.6 min (60 atoms, 15 k-points, 8 steps) on 16 vCPUs (AMD EPYC), summing to 19 min.", "Our DFT code, r²SCAN single point, 11 runs: from 35 s (6 atoms, 1,519 k-points) to 6.7 min (60 atoms, 28 k-points, cell with vacuum) on 16 vCPUs, summing to 27 min.", "Our DFT code, r²SCAN single point (6 atoms, 1,820 k-points): 2.1 min on 4 vCPUs (Intel Xeon).", "Together these used 15 vCPU-hours.", "These runs were for 7 cuts of its faces together."]}}